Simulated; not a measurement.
{"material": "amorphous Al₀.₅Hf₀.₅O₁.₂₇N₀.₃₂ on GaN", "family": "amorphous insulators on GaN and silicon carbide", "design": {"channel": "GaN", "host": "Al", "guest": "Hf", "share": 0.5, "nitrogen": 0.2}, "what": "one periodic stack of amorphous Al₀.₅Hf₀.₅O₁.₂₇N₀.₃₂ and GaN(0001), with two interfaces", "formula": "Al23Ga120Hf23H18N137O64", "method": "Quenched from the melt with the learned potential PET-MAD, and partly relaxed in r²SCAN with the channel's inner planes held. The barriers use this stack's line-up, HSE06 edges for the channel, and dielectric-dependent PBE0 edges for the vibrating glass. The channel is two mirrored halves, whose backs are capped with hydrogen and face each other across a gap.", "check_against_measurements": {"summary": "Barriers for holes were compared with 18 photoemission values from three groups, mostly of simple oxides on GaN. A change of insulator within one group's values was 0.63 eV off, against 1.03 eV for predicting no change, but among the metal oxides alone it was hardly better than predicting no change. Barriers for electrons failed the same check (1.6 eV off, no better than no change), and oxynitrides, the interface's own dipole and the other properties are unchecked.", "properties": {"barrier for holes": {"bar": "missed, with an error in a change of 0.63 eV, where 0.5 was allowed and predicting no change gives 1.03", "least_change_taken_as_resolved": "0.65 eV"}}, "failed": {"barrier for electrons": "an error in a change of 1.63 eV, against a bar of 0.50 and 1.60 for predicting no change"}}, "known_limit": "Against 12 measured cases on GaN and SiC, ten of this method's conduction edges were within about 0.8 eV, as often high as low. MgO's was about 3 eV too low, and that of an oxide of Al and Ti 1.5 eV too high. So a change in the barrier for electrons between insulators was no better than predicting none.", "caveats": ["By our own rule, a cell is partly crystallised if its cations' strongest Bragg peak is over half a perfect crystal's. Glassy ones have 0.15 to 0.4 of it, and some lie between.", "The hybrid's gaps of these glasses can miss those of real films by about 2 eV either way. Silica's is 9.9 eV against a measured 8.9 (Afanas'ev and Stesmans, 2000), and MgO's barriers on GaN are 2.3 eV for holes and 0.1 for electrons, against a measured 1.2 and 2.8 (Supardan and colleagues, 2019)."], "against_photoemission": "This very pair wasn't compared. In the check's Al₂O₃ on GaN, the insulator's conduction edge over the channel's valence edge is 0.13 eV above the median of 3 series of measurements (whose values span 0.8 eV), and the barrier for holes is within 0.1 eV of the median of 2 series of measurements (whose values span 0.8 eV). In the check's Al₀.₆₄Ti₀.₃₆O₁.₆₈ on GaN, the insulator's conduction edge over the channel's valence edge is 1.55 eV above one group's measured value, and the barrier for holes is 0.66 eV above one group's measured value. In the check's HfO₂ on GaN, the barrier for holes is 0.31 eV above the median of 2 series of measurements (whose values span 1.3 eV). Nitrogen moves the valence edge, and this design may miss by another amount.", "quench_ps": 13.8, "partly_crystallised": false, "strongest_bragg_peak_of_the_cations": 0.348, "barriers_ev": {"electrons": 1.602, "holes": 0.758}, "r2scan_gap_at_one_k_point_ev": 2.318, "largest_force_left_ev_angstrom": 0.101, "structure_from_learned_potential": {"lattice_angstrom": [[9.567, 5.524, 0.0], [-9.567, 5.524, 0.0], [0.0, 0.0, 45.767]], "sites_fractional": [["Ga", 0.9994, 0.5021, 0.6128], ["Ga", 0.1675, 0.8379, 0.613], ["Ga", 0.9995, 0.0027, 0.6109], ["Ga", 0.1664, 0.3371, 0.6151], ["Ga", 0.3343, 0.6696, 0.6137], ["Ga", 0.3343, 0.1678, 0.6141], ["Ga", 0.4992, 0.4989, 0.6108], ["Ga", 0.6659, 0.8355, 0.6089], ["Ga", 0.4989, 0.004, 0.6128], ["Ga", 0.6647, 0.3321, 0.6144], ["Ga", 0.8385, 0.6679, 0.6136], ["Ga", 0.8297, 0.1673, 0.6136], ["N", 0.1667, 0.67, 0.5995], ["N", 0.3313, 0.0021, 0.5987], ["N", 0.1687, 0.172, 0.6001], ["N", 0.331, 0.5004, 0.5995], ["N", 0.4975, 0.8355, 0.5978], ["N", 0.499, 0.3321, 0.5987], ["N", 0.6696, 0.6667, 0.5986], ["N", 0.834, 0.0035, 0.598], ["N", 0.6664, 0.1684, 0.5984], ["N", 0.8318, 0.4992, 0.599], ["N", 0.0014, 0.8364, 0.5987], ["N", 0.0005, 0.3349, 0.6], ["Ga", 0.1668, 0.6673, 0.5566], ["Ga", 0.3332, 0.0003, 0.5563], ["Ga", 0.1681, 0.1684, 0.5568], ["Ga", 0.3324, 0.4999, 0.5565], ["Ga", 0.4987, 0.8336, 0.5558], ["Ga", 0.5003, 0.3324, 0.5563], ["Ga", 0.6676, 0.6662, 0.5559], ["Ga", 0.8337, 0.0012, 0.5556], ["Ga", 0.6667, 0.167, 0.5563], ["Ga", 0.8327, 0.4994, 0.5566], ["Ga", 0.0002, 0.8332, 0.5561], ["Ga", 0.0002, 0.3335, 0.5569], ["N", 0.0, 0.5, 0.5423], ["N", 0.1667, 0.8333, 0.5423], ["N", 0.0, 0.0, 0.5423], ["N", 0.1667, 0.3333, 0.5423], ["N", 0.3333, 0.6667, 0.5423], ["N", 0.3333, 0.1667, 0.5423], ["N", 0.5, 0.5, 0.5423], ["N", 0.6667, 0.8333, 0.5423], ["N", 0.5, 0.0, 0.5423], ["N", 0.6667, 0.3333, 0.5423], ["N", 0.8333, 0.6667, 0.5423], ["N", 0.8333, 0.1667, 0.5423], ["Ga", 0.0, 0.5, 0.4996], ["Ga", 0.1667, 0.8333, 0.4996], ["Ga", 0.0, 0.0, 0.4996], ["Ga", 0.1667, 0.3333, 0.4996], ["Ga", 0.3333, 0.6667, 0.4996], ["Ga", 0.3333, 0.1667, 0.4996], ["Ga", 0.5, 0.5, 0.4996], ["Ga", 0.6667, 0.8333, 0.4996], ["Ga", 0.5, 0.0, 0.4996], ["Ga", 0.6667, 0.3333, 0.4996], ["Ga", 0.8333, 0.6667, 0.4996], ["Ga", 0.8333, 0.1667, 0.4996], ["N", 0.1667, 0.6667, 0.4856], ["N", 0.3333, 1.0, 0.4856], ["N", 0.1667, 0.1667, 0.4856], ["N", 0.3333, 0.5, 0.4856], ["N", 0.5, 0.8333, 0.4856], ["N", 0.5, 0.3333, 0.4856], ["N", 0.6667, 0.6667, 0.4856], ["N", 0.8333, 1.0, 0.4856], ["N", 0.6667, 0.1667, 0.4856], ["N", 0.8333, 0.5, 0.4856], ["N", 0.0, 0.8333, 0.4856], ["N", 1.0, 0.3333, 0.4856], ["Ga", 0.1667, 0.6667, 0.4428], ["Ga", 0.3333, 1.0, 0.4428], ["Ga", 0.1667, 0.1667, 0.4428], ["Ga", 0.3333, 0.5, 0.4428], ["Ga", 0.5, 0.8333, 0.4428], ["Ga", 0.5, 0.3333, 0.4428], ["Ga", 0.6667, 0.6667, 0.4428], ["Ga", 0.8333, 1.0, 0.4428], ["Ga", 0.6667, 0.1667, 0.4428], ["Ga", 0.8333, 0.5, 0.4428], ["Ga", 0.0, 0.8333, 0.4428], ["Ga", 1.0, 0.3333, 0.4428], ["N", 0.0, 0.5, 0.4288], ["N", 0.1667, 0.8333, 0.4288], ["N", 0.0, 0.0, 0.4288], ["N", 0.1667, 0.3333, 0.4288], ["N", 0.3333, 0.6667, 0.4288], ["N", 0.3333, 0.1667, 0.4288], ["N", 0.5, 0.5, 0.4288], ["N", 0.6667, 0.8333, 0.4288], ["N", 0.5, 0.0, 0.4288], ["N", 0.6667, 0.3333, 0.4288], ["N", 0.8333, 0.6667, 0.4288], ["N", 0.8333, 0.1667, 0.4288], ["Ga", 0.0, 0.5, 0.3861], ["Ga", 0.1667, 0.8333, 0.3861], ["Ga", 0.0, 0.0, 0.3861], ["Ga", 0.1667, 0.3333, 0.3861], ["Ga", 0.3333, 0.6667, 0.3861], ["Ga", 0.3333, 0.1667, 0.3861], ["Ga", 0.5, 0.5, 0.3861], ["Ga", 0.6667, 0.8333, 0.3861], ["Ga", 0.5, 0.0, 0.3861], ["Ga", 0.6667, 0.3333, 0.3861], ["Ga", 0.8333, 0.6667, 0.3861], ["Ga", 0.8333, 0.1667, 0.3861], ["N", 0.1667, 0.6667, 0.3721], ["N", 0.3333, 1.0, 0.3721], ["N", 0.1667, 0.1667, 0.3721], ["N", 0.3333, 0.5, 0.3721], ["N", 0.5, 0.8333, 0.3721], ["N", 0.5, 0.3333, 0.3721], ["N", 0.6667, 0.6667, 0.3721], ["N", 0.8333, 1.0, 0.3721], ["N", 0.6667, 0.1667, 0.3721], ["N", 0.8333, 0.5, 0.3721], ["N", 0.0, 0.8333, 0.3721], ["N", 1.0, 0.3333, 0.3721], ["H", 0.3333, 1.0, 0.3498], ["H", 0.1667, 0.1667, 0.3498], ["H", 0.3333, 0.5, 0.3498], ["H", 0.5, 0.8333, 0.3498], ["H", 0.6667, 0.6667, 0.3498], ["H", 0.6667, 0.1667, 0.3498], ["H", 0.8333, 0.5, 0.3498], ["H", 0.0, 0.8333, 0.3498], ["H", 1.0, 0.3333, 0.3498], ["Ga", 0.0037, 0.5045, 0.9986], ["Ga", 0.1693, 0.8373, 0.9996], ["Ga", 0.0028, 0.005, 0.999], ["Ga", 0.1664, 0.3343, 0.9997], ["Ga", 0.3311, 0.6694, 0.0084], ["Ga", 0.3289, 0.1695, 0.0028], ["Ga", 0.492, 0.4901, 0.0014], ["Ga", 0.665, 0.8307, 0.9998], ["Ga", 0.4976, 0.007, 0.9999], ["Ga", 0.6702, 0.3395, 0.9975], ["Ga", 0.8349, 0.6692, 0.9977], ["Ga", 0.8319, 0.1673, 0.9989], ["N", 0.1653, 0.6706, 0.0154], ["N", 0.3329, 0.0005, 0.0153], ["N", 0.163, 0.1709, 0.0156], ["N", 0.3299, 0.5019, 0.0148], ["N", 0.4999, 0.8385, 0.0131], ["N", 0.5037, 0.3293, 0.0156], ["N", 0.6621, 0.6615, 0.0129], ["N", 0.8319, 0.9997, 0.0135], ["N", 0.6667, 0.1702, 0.013], ["N", 0.8363, 0.5031, 0.0129], ["N", 0.0012, 0.8365, 0.0125], ["N", 0.9988, 0.3345, 0.0137], ["Ga", 0.164, 0.6669, 0.0579], ["Ga", 0.3333, 0.9996, 0.0572], ["Ga", 0.1655, 0.1668, 0.0574], ["Ga", 0.3325, 0.4979, 0.0579], ["Ga", 0.5024, 0.8364, 0.0573], ["Ga", 0.5014, 0.3321, 0.0574], ["Ga", 0.6668, 0.6658, 0.0561], ["Ga", 0.8341, 0.001, 0.0562], ["Ga", 0.6673, 0.1682, 0.056], ["Ga", 0.8333, 0.5, 0.0558], ["Ga", 0.0, 0.8339, 0.0559], ["Ga", 0.9997, 0.3333, 0.0561], ["N", 0.0, 0.5, 0.0707], ["N", 0.1667, 0.8333, 0.0707], ["N", 0.0, 0.0, 0.0707], ["N", 0.1667, 0.3333, 0.0707], ["N", 0.3333, 0.6667, 0.0707], ["N", 0.3333, 0.1667, 0.0707], ["N", 0.5, 0.5, 0.0707], ["N", 0.6667, 0.8333, 0.0707], ["N", 0.5, 0.0, 0.0707], ["N", 0.6667, 0.3333, 0.0707], ["N", 0.8333, 0.6667, 0.0707], ["N", 0.8333, 0.1667, 0.0707], ["Ga", 0.0, 0.5, 0.1135], ["Ga", 0.1667, 0.8333, 0.1135], ["Ga", 0.0, 0.0, 0.1135], ["Ga", 0.1667, 0.3333, 0.1135], ["Ga", 0.3333, 0.6667, 0.1135], ["Ga", 0.3333, 0.1667, 0.1135], ["Ga", 0.5, 0.5, 0.1135], ["Ga", 0.6667, 0.8333, 0.1135], ["Ga", 0.5, 0.0, 0.1135], ["Ga", 0.6667, 0.3333, 0.1135], ["Ga", 0.8333, 0.6667, 0.1135], ["Ga", 0.8333, 0.1667, 0.1135], ["N", 0.1667, 0.6667, 0.1275], ["N", 0.3333, 1.0, 0.1275], ["N", 0.1667, 0.1667, 0.1275], ["N", 0.3333, 0.5, 0.1275], ["N", 0.5, 0.8333, 0.1275], ["N", 0.5, 0.3333, 0.1275], ["N", 0.6667, 0.6667, 0.1275], ["N", 0.8333, 1.0, 0.1275], ["N", 0.6667, 0.1667, 0.1275], ["N", 0.8333, 0.5, 0.1275], ["N", 0.0, 0.8333, 0.1275], ["N", 1.0, 0.3333, 0.1275], ["Ga", 0.1667, 0.6667, 0.1702], ["Ga", 0.3333, 1.0, 0.1702], ["Ga", 0.1667, 0.1667, 0.1702], ["Ga", 0.3333, 0.5, 0.1702], ["Ga", 0.5, 0.8333, 0.1702], ["Ga", 0.5, 0.3333, 0.1702], ["Ga", 0.6667, 0.6667, 0.1702], ["Ga", 0.8333, 1.0, 0.1702], ["Ga", 0.6667, 0.1667, 0.1702], ["Ga", 0.8333, 0.5, 0.1702], ["Ga", 0.0, 0.8333, 0.1702], ["Ga", 1.0, 0.3333, 0.1702], ["N", 0.0, 0.5, 0.1842], ["N", 0.1667, 0.8333, 0.1842], ["N", 0.0, 0.0, 0.1842], ["N", 0.1667, 0.3333, 0.1842], ["N", 0.3333, 0.6667, 0.1842], ["N", 0.3333, 0.1667, 0.1842], ["N", 0.5, 0.5, 0.1842], ["N", 0.6667, 0.8333, 0.1842], ["N", 0.5, 0.0, 0.1842], ["N", 0.6667, 0.3333, 0.1842], ["N", 0.8333, 0.6667, 0.1842], ["N", 0.8333, 0.1667, 0.1842], ["Ga", 0.0, 0.5, 0.227], ["Ga", 0.1667, 0.8333, 0.227], ["Ga", 0.0, 0.0, 0.227], ["Ga", 0.1667, 0.3333, 0.227], ["Ga", 0.3333, 0.6667, 0.227], ["Ga", 0.3333, 0.1667, 0.227], ["Ga", 0.5, 0.5, 0.227], ["Ga", 0.6667, 0.8333, 0.227], ["Ga", 0.5, 0.0, 0.227], ["Ga", 0.6667, 0.3333, 0.227], ["Ga", 0.8333, 0.6667, 0.227], ["Ga", 0.8333, 0.1667, 0.227], ["N", 0.1667, 0.6667, 0.241], ["N", 0.3333, 1.0, 0.241], ["N", 0.1667, 0.1667, 0.241], ["N", 0.3333, 0.5, 0.241], ["N", 0.5, 0.8333, 0.241], ["N", 0.5, 0.3333, 0.241], ["N", 0.6667, 0.6667, 0.241], ["N", 0.8333, 1.0, 0.241], ["N", 0.6667, 0.1667, 0.241], ["N", 0.8333, 0.5, 0.241], ["N", 0.0, 0.8333, 0.241], ["N", 1.0, 0.3333, 0.241], ["H", 0.3333, 1.0, 0.2633], ["H", 0.1667, 0.1667, 0.2633], ["H", 0.3333, 0.5, 0.2633], ["H", 0.5, 0.8333, 0.2633], ["H", 0.6667, 0.6667, 0.2633], ["H", 0.6667, 0.1667, 0.2633], ["H", 0.8333, 0.5, 0.2633], ["H", 0.0, 0.8333, 0.2633], ["H", 1.0, 0.3333, 0.2633], ["Hf", 0.9855, 0.1813, 0.7589], ["O", 0.0322, 0.768, 0.7535], ["Hf", 0.1619, 0.1507, 0.9339], ["N", 0.6312, 0.6607, 0.866], ["O", 0.8521, 0.6823, 0.8007], ["O", 0.7915, 0.3266, 0.705], ["Hf", 0.1696, 0.6776, 0.6786], ["Hf", 0.5669, 0.6714, 0.7769], ["O", 0.1181, 0.9626, 0.7006], ["N", 0.6642, 0.3563, 0.9541], ["O", 0.9855, 0.0184, 0.9577], ["N", 0.2288, 0.581, 0.7118], ["O", 0.5756, 0.8358, 0.755], ["O", 0.8092, 0.986, 0.8515], ["O", 0.0096, 0.2745, 0.8504], ["Al", 0.9232, 0.5138, 0.8862], ["O", 0.0997, 0.0871, 0.8342], ["O", 0.1802, 0.914, 0.8032], ["Hf", 0.3295, 0.5088, 0.6834], ["O", 0.9005, 0.1141, 0.7152], ["O", 0.8532, 0.5045, 0.7551], ["Al", 0.7962, 0.332, 0.7437], ["O", 0.9206, 0.961, 0.7531], ["O", 0.1658, 0.8565, 0.6554], ["O", 0.7892, 0.5415, 0.8976], ["N", 0.1803, 0.987, 0.9109], ["N", 0.7011, 0.6706, 0.7474], ["Al", 0.9936, 0.8609, 0.6721], ["Hf", 0.4111, 0.7693, 0.7252], ["Hf", 0.654, 0.1709, 0.9352], ["O", 0.3921, 0.196, 0.9265], ["Al", 0.4837, 0.188, 0.7407], ["O", 0.617, 0.7976, 0.8122], ["N", 0.6591, 0.3254, 0.6558], ["Hf", 0.0006, 0.3404, 0.9388], ["Hf", 0.4823, 0.6675, 0.843], ["O", 0.5456, 0.337, 0.8702], ["O", 0.0004, 0.0076, 0.6522], ["Hf", 0.9833, 0.1574, 0.6746], ["O", 0.3719, 0.8058, 0.9147], ["O", 0.8716, 0.8682, 0.9039], ["O", 0.4751, 0.1646, 0.7005], ["Al", 0.6212, 0.507, 0.8837], ["Hf", 0.0737, 0.5902, 0.7499], ["O", 0.2577, 0.5256, 0.8488], ["N", 0.4926, 0.9976, 0.654], ["O", 0.1531, 0.4872, 0.9073], ["O", 0.0792, 0.59, 0.7965], ["N", 0.3382, 0.6736, 0.6553], ["O", 0.3227, 0.8607, 0.6994], ["O", 0.1693, 0.1871, 0.7486], ["O", 0.4998, 0.4919, 0.6516], ["N", 0.6953, 0.0215, 0.9074], ["Al", 0.2462, 0.08, 0.8241], ["O", 0.6601, 0.8321, 0.9601], ["O", 0.2672, 0.2617, 0.8911], ["O", 0.8637, 0.3386, 0.9019], ["O", 0.0142, 0.1959, 0.9074], ["Hf", 0.6666, 0.6698, 0.6716], ["N", 0.5231, 0.6733, 0.7013], ["O", 0.9551, 0.8017, 0.859], ["Al", 0.3315, 0.1337, 0.8889], ["O", 0.2404, 0.083, 0.968], ["Hf", 0.6559, 0.9985, 0.8198], ["Hf", 0.8304, 0.4967, 0.6788], ["Hf", 0.0148, 0.73, 0.8238], ["O", 0.0034, 0.5247, 0.6534], ["O", 0.2822, 0.762, 0.759], ["Al", 0.3146, 0.9122, 0.7796], ["O", 0.3509, 0.1641, 0.6547], ["Hf", 0.1134, 0.9756, 0.7423], ["N", 0.4959, 0.8617, 0.8557], ["O", 0.6411, 0.817, 0.649], ["N", 0.3582, 0.0646, 0.8527], ["N", 0.8272, 0.1597, 0.655], ["O", 0.6357, 0.1942, 0.7532], ["N", 0.6914, 0.1638, 0.8461], ["O", 0.324, 0.0331, 0.7526], ["O", 0.4418, 0.5245, 0.8077], ["O", 0.047, 0.6857, 0.9028], ["O", 0.1565, 0.3344, 0.6583], ["Al", 0.4891, 0.3191, 0.6753], ["O", 0.5179, 0.0979, 0.897], ["Al", 0.4968, 0.3551, 0.9435], ["Hf", 0.8041, 0.9638, 0.9356], ["O", 0.6, 0.9374, 0.7009], ["Al", 0.0199, 0.8374, 0.8971], ["Al", 0.5133, 0.925, 0.8937], ["O", 0.4524, 0.9539, 0.8046], ["Al", 0.0092, 0.1648, 0.8214], ["N", 0.8552, 0.682, 0.6552], ["Al", 0.3659, 0.9051, 0.8408], ["Al", 0.5315, 0.4982, 0.7265], ["Al", 0.5111, 0.8447, 0.6661], ["Al", 0.8022, 0.8284, 0.8668], ["O", 0.4834, 0.0411, 0.9586], ["O", 0.4099, 0.5293, 0.7516], ["O", 0.2087, 0.7495, 0.8406], ["O", 0.3532, 0.2167, 0.8015], ["Hf", 0.744, 0.8786, 0.726], ["O", 0.4042, 0.3881, 0.9687], ["O", 0.4843, 0.3449, 0.75], ["Hf", 0.6659, 0.1584, 0.6782], ["N", 0.8182, 0.1678, 0.957], ["O", 0.391, 0.3761, 0.6994], ["Hf", 0.1691, 0.3598, 0.8787], ["Hf", 0.1837, 0.6775, 0.9299], ["Al", 0.3082, 0.004, 0.9435], ["Al", 0.7477, 0.5375, 0.9359], ["O", 0.969, 0.356, 0.7508], ["O", 0.8357, 0.8377, 0.6938], ["Al", 0.552, 0.1887, 0.8605], ["O", 0.5774, 0.5036, 0.9215], ["N", 0.0532, 0.5217, 0.959], ["Hf", 0.8241, 0.1563, 0.8753], ["O", 0.974, 0.537, 0.8497], ["O", 0.1231, 0.289, 0.7936], ["O", 0.1404, 0.302, 0.959], ["O", 0.8575, 0.1026, 0.7969], ["O", 0.8434, 0.6756, 0.9581], ["Al", 0.135, 0.5689, 0.8322], ["Hf", 0.3249, 0.3441, 0.7786], ["Al", 0.3444, 0.0103, 0.6747], ["O", 0.2131, 0.8296, 0.9597], ["O", 0.6557, 0.5004, 0.6977], ["O", 0.0028, 0.6157, 0.7064], ["Al", 0.8472, 0.6578, 0.7628]]}, "structure_after_r2scan": {"lattice_angstrom": [[9.567, 5.524, 0.0], [-9.567, 5.524, 0.0], [0.0, 0.0, 45.767]], "sites_fractional": [["Ga", 0.9991, 0.5003, 0.6128], ["Ga", 0.1679, 0.8366, 0.6131], ["Ga", 0.9995, 0.0006, 0.6111], ["Ga", 0.1661, 0.3348, 0.6153], ["Ga", 0.3339, 0.6671, 0.614], ["Ga", 0.3345, 0.1658, 0.6141], ["Ga", 0.499, 0.4966, 0.6109], ["Ga", 0.6655, 0.8331, 0.6091], ["Ga", 0.4995, 0.0016, 0.6129], ["Ga", 0.6647, 0.3296, 0.6146], ["Ga", 0.8387, 0.6661, 0.6138], ["Ga", 0.8303, 0.1654, 0.6137], ["N", 0.1667, 0.6686, 0.5996], ["N", 0.3319, 0.0006, 0.5987], ["N", 0.1685, 0.17, 0.6003], ["N", 0.3308, 0.4983, 0.5996], ["N", 0.4974, 0.833, 0.5979], ["N", 0.4992, 0.3302, 0.5987], ["N", 0.6693, 0.6648, 0.5987], ["N", 0.834, 0.0011, 0.5981], ["N", 0.667, 0.1665, 0.5985], ["N", 0.8318, 0.4975, 0.5991], ["N", 0.0018, 0.8349, 0.5988], ["N", 0.0009, 0.3335, 0.6], ["Ga", 0.1669, 0.6672, 0.5567], ["Ga", 0.3333, 0.0002, 0.5564], ["Ga", 0.1681, 0.1683, 0.5569], ["Ga", 0.3323, 0.4997, 0.5567], ["Ga", 0.4987, 0.8335, 0.5559], ["Ga", 0.5003, 0.3322, 0.5564], ["Ga", 0.6676, 0.666, 0.5561], ["Ga", 0.8336, 0.001, 0.5558], ["Ga", 0.6668, 0.1669, 0.5565], ["Ga", 0.8326, 0.4992, 0.5567], ["Ga", 0.0002, 0.833, 0.5562], ["Ga", 0.0003, 0.3333, 0.557], ["N", 0.0, 0.5, 0.5423], ["N", 0.1667, 0.8333, 0.5423], ["N", 0.0, 0.0, 0.5423], ["N", 0.1667, 0.3333, 0.5423], ["N", 0.3333, 0.6667, 0.5423], ["N", 0.3333, 0.1667, 0.5423], ["N", 0.5, 0.5, 0.5423], ["N", 0.6667, 0.8333, 0.5423], ["N", 0.5, 0.0, 0.5423], ["N", 0.6667, 0.3333, 0.5423], ["N", 0.8333, 0.6667, 0.5423], ["N", 0.8333, 0.1667, 0.5423], ["Ga", 0.0, 0.5, 0.4996], ["Ga", 0.1667, 0.8333, 0.4996], ["Ga", 0.0, 0.0, 0.4996], ["Ga", 0.1667, 0.3333, 0.4996], ["Ga", 0.3333, 0.6667, 0.4996], ["Ga", 0.3333, 0.1667, 0.4996], ["Ga", 0.5, 0.5, 0.4996], ["Ga", 0.6667, 0.8333, 0.4996], ["Ga", 0.5, 0.0, 0.4996], ["Ga", 0.6667, 0.3333, 0.4996], ["Ga", 0.8333, 0.6667, 0.4996], ["Ga", 0.8333, 0.1667, 0.4996], ["N", 0.1667, 0.6667, 0.4856], ["N", 0.3333, 1.0, 0.4856], ["N", 0.1667, 0.1667, 0.4856], ["N", 0.3333, 0.5, 0.4856], ["N", 0.5, 0.8333, 0.4856], ["N", 0.5, 0.3333, 0.4856], ["N", 0.6667, 0.6667, 0.4856], ["N", 0.8333, 1.0, 0.4856], ["N", 0.6667, 0.1667, 0.4856], ["N", 0.8333, 0.5, 0.4856], ["N", 0.0, 0.8333, 0.4856], ["N", 1.0, 0.3333, 0.4856], ["Ga", 0.1667, 0.6667, 0.4428], ["Ga", 0.3333, 1.0, 0.4428], ["Ga", 0.1667, 0.1667, 0.4428], ["Ga", 0.3333, 0.5, 0.4428], ["Ga", 0.5, 0.8333, 0.4428], ["Ga", 0.5, 0.3333, 0.4428], ["Ga", 0.6667, 0.6667, 0.4428], ["Ga", 0.8333, 1.0, 0.4428], ["Ga", 0.6667, 0.1667, 0.4428], ["Ga", 0.8333, 0.5, 0.4428], ["Ga", 0.0, 0.8333, 0.4428], ["Ga", 1.0, 0.3333, 0.4428], ["N", 0.0, 0.5, 0.4288], ["N", 0.1667, 0.8333, 0.4288], ["N", 0.0, 0.0, 0.4288], ["N", 0.1667, 0.3333, 0.4288], ["N", 0.3333, 0.6667, 0.4288], ["N", 0.3333, 0.1667, 0.4288], ["N", 0.5, 0.5, 0.4288], ["N", 0.6667, 0.8333, 0.4288], ["N", 0.5, 0.0, 0.4288], ["N", 0.6667, 0.3333, 0.4288], ["N", 0.8333, 0.6667, 0.4288], ["N", 0.8333, 0.1667, 0.4288], ["Ga", 0.0, 0.5, 0.3861], ["Ga", 0.1667, 0.8333, 0.3861], ["Ga", 0.0, 0.0, 0.3861], ["Ga", 0.1667, 0.3333, 0.3861], ["Ga", 0.3333, 0.6667, 0.3861], ["Ga", 0.3333, 0.1667, 0.3861], ["Ga", 0.5, 0.5, 0.3861], ["Ga", 0.6667, 0.8333, 0.3861], ["Ga", 0.5, 0.0, 0.3861], ["Ga", 0.6667, 0.3333, 0.3861], ["Ga", 0.8333, 0.6667, 0.3861], ["Ga", 0.8333, 0.1667, 0.3861], ["N", 0.1667, 0.6667, 0.3721], ["N", 0.3333, 1.0, 0.3721], ["N", 0.1667, 0.1667, 0.3721], ["N", 0.3333, 0.5, 0.3721], ["N", 0.5, 0.8333, 0.3721], ["N", 0.5, 0.3333, 0.3721], ["N", 0.6667, 0.6667, 0.3721], ["N", 0.8333, 1.0, 0.3721], ["N", 0.6667, 0.1667, 0.3721], ["N", 0.8333, 0.5, 0.3721], ["N", 0.0, 0.8333, 0.3721], ["N", 1.0, 0.3333, 0.3721], ["H", 0.3333, 1.0, 0.3498], ["H", 0.1667, 0.1667, 0.3498], ["H", 0.3333, 0.5, 0.3498], ["H", 0.5, 0.8333, 0.3498], ["H", 0.6667, 0.6667, 0.3498], ["H", 0.6667, 0.1667, 0.3498], ["H", 0.8333, 0.5, 0.3498], ["H", 0.0, 0.8333, 0.3498], ["H", 1.0, 0.3333, 0.3498], ["Ga", 0.0049, 0.5031, 0.9985], ["Ga", 0.1704, 0.8379, 0.9994], ["Ga", 0.004, 0.0043, 0.9989], ["Ga", 0.167, 0.3335, 0.9995], ["Ga", 0.3318, 0.6689, 0.0073], ["Ga", 0.33, 0.168, 0.003], ["Ga", 0.4935, 0.4904, 0.0009], ["Ga", 0.6662, 0.8287, 0.0003], ["Ga", 0.4982, 0.0066, 0.9995], ["Ga", 0.6714, 0.3377, 0.9974], ["Ga", 0.8362, 0.667, 0.9976], ["Ga", 0.8313, 0.1642, 0.9991], ["N", 0.1664, 0.671, 0.0151], ["N", 0.3336, 0.9996, 0.0154], ["N", 0.164, 0.1703, 0.0155], ["N", 0.3308, 0.5014, 0.0145], ["N", 0.501, 0.8379, 0.013], ["N", 0.5039, 0.3289, 0.0154], ["N", 0.664, 0.6599, 0.0131], ["N", 0.8333, 0.9979, 0.0137], ["N", 0.667, 0.1687, 0.0133], ["N", 0.8376, 0.5017, 0.0131], ["N", 0.0021, 0.8361, 0.0124], ["N", 0.9995, 0.3328, 0.0136], ["Ga", 0.1642, 0.667, 0.0576], ["Ga", 0.3334, 0.9995, 0.0572], ["Ga", 0.1654, 0.1668, 0.0573], ["Ga", 0.3325, 0.4981, 0.0576], ["Ga", 0.5021, 0.8363, 0.0571], ["Ga", 0.5015, 0.3322, 0.0571], ["Ga", 0.667, 0.6653, 0.0561], ["Ga", 0.8344, 0.0008, 0.0562], ["Ga", 0.6671, 0.1681, 0.056], ["Ga", 0.8334, 0.4998, 0.0557], ["Ga", 0.0, 0.8338, 0.0557], ["Ga", 0.9996, 0.3331, 0.056], ["N", 0.0, 0.5, 0.0707], ["N", 0.1667, 0.8333, 0.0707], ["N", 0.0, 0.0, 0.0707], ["N", 0.1667, 0.3333, 0.0707], ["N", 0.3333, 0.6667, 0.0707], ["N", 0.3333, 0.1667, 0.0707], ["N", 0.5, 0.5, 0.0707], ["N", 0.6667, 0.8333, 0.0707], ["N", 0.5, 0.0, 0.0707], ["N", 0.6667, 0.3333, 0.0707], ["N", 0.8333, 0.6667, 0.0707], ["N", 0.8333, 0.1667, 0.0707], ["Ga", 0.0, 0.5, 0.1135], ["Ga", 0.1667, 0.8333, 0.1135], ["Ga", 0.0, 0.0, 0.1135], ["Ga", 0.1667, 0.3333, 0.1135], ["Ga", 0.3333, 0.6667, 0.1135], ["Ga", 0.3333, 0.1667, 0.1135], ["Ga", 0.5, 0.5, 0.1135], ["Ga", 0.6667, 0.8333, 0.1135], ["Ga", 0.5, 0.0, 0.1135], ["Ga", 0.6667, 0.3333, 0.1135], ["Ga", 0.8333, 0.6667, 0.1135], ["Ga", 0.8333, 0.1667, 0.1135], ["N", 0.1667, 0.6667, 0.1275], ["N", 0.3333, 1.0, 0.1275], ["N", 0.1667, 0.1667, 0.1275], ["N", 0.3333, 0.5, 0.1275], ["N", 0.5, 0.8333, 0.1275], ["N", 0.5, 0.3333, 0.1275], ["N", 0.6667, 0.6667, 0.1275], ["N", 0.8333, 1.0, 0.1275], ["N", 0.6667, 0.1667, 0.1275], ["N", 0.8333, 0.5, 0.1275], ["N", 0.0, 0.8333, 0.1275], ["N", 1.0, 0.3333, 0.1275], ["Ga", 0.1667, 0.6667, 0.1702], ["Ga", 0.3333, 1.0, 0.1702], ["Ga", 0.1667, 0.1667, 0.1702], ["Ga", 0.3333, 0.5, 0.1702], ["Ga", 0.5, 0.8333, 0.1702], ["Ga", 0.5, 0.3333, 0.1702], ["Ga", 0.6667, 0.6667, 0.1702], ["Ga", 0.8333, 1.0, 0.1702], ["Ga", 0.6667, 0.1667, 0.1702], ["Ga", 0.8333, 0.5, 0.1702], ["Ga", 0.0, 0.8333, 0.1702], ["Ga", 1.0, 0.3333, 0.1702], ["N", 0.0, 0.5, 0.1842], ["N", 0.1667, 0.8333, 0.1842], ["N", 0.0, 0.0, 0.1842], ["N", 0.1667, 0.3333, 0.1842], ["N", 0.3333, 0.6667, 0.1842], ["N", 0.3333, 0.1667, 0.1842], ["N", 0.5, 0.5, 0.1842], ["N", 0.6667, 0.8333, 0.1842], ["N", 0.5, 0.0, 0.1842], ["N", 0.6667, 0.3333, 0.1842], ["N", 0.8333, 0.6667, 0.1842], ["N", 0.8333, 0.1667, 0.1842], ["Ga", 0.0, 0.5, 0.227], ["Ga", 0.1667, 0.8333, 0.227], ["Ga", 0.0, 0.0, 0.227], ["Ga", 0.1667, 0.3333, 0.227], ["Ga", 0.3333, 0.6667, 0.227], ["Ga", 0.3333, 0.1667, 0.227], ["Ga", 0.5, 0.5, 0.227], ["Ga", 0.6667, 0.8333, 0.227], ["Ga", 0.5, 0.0, 0.227], ["Ga", 0.6667, 0.3333, 0.227], ["Ga", 0.8333, 0.6667, 0.227], ["Ga", 0.8333, 0.1667, 0.227], ["N", 0.1667, 0.6667, 0.241], ["N", 0.3333, 1.0, 0.241], ["N", 0.1667, 0.1667, 0.241], ["N", 0.3333, 0.5, 0.241], ["N", 0.5, 0.8333, 0.241], ["N", 0.5, 0.3333, 0.241], ["N", 0.6667, 0.6667, 0.241], ["N", 0.8333, 1.0, 0.241], ["N", 0.6667, 0.1667, 0.241], ["N", 0.8333, 0.5, 0.241], ["N", 0.0, 0.8333, 0.241], ["N", 1.0, 0.3333, 0.241], ["H", 0.3333, 1.0, 0.2633], ["H", 0.1667, 0.1667, 0.2633], ["H", 0.3333, 0.5, 0.2633], ["H", 0.5, 0.8333, 0.2633], ["H", 0.6667, 0.6667, 0.2633], ["H", 0.6667, 0.1667, 0.2633], ["H", 0.8333, 0.5, 0.2633], ["H", 0.0, 0.8333, 0.2633], ["H", 1.0, 0.3333, 0.2633], ["Hf", 0.9859, 0.1733, 0.7592], ["O", 0.0295, 0.7599, 0.7537], ["Hf", 0.1677, 0.1538, 0.9338], ["N", 0.6365, 0.6457, 0.8654], ["O", 0.8518, 0.6699, 0.8011], ["O", 0.7915, 0.3218, 0.705], ["Hf", 0.1676, 0.6747, 0.6786], ["Hf", 0.5639, 0.6616, 0.7765], ["O", 0.1123, 0.9533, 0.7013], ["N", 0.6687, 0.3518, 0.9547], ["O", 0.9905, 0.018, 0.9578], ["N", 0.2279, 0.5788, 0.7123], ["O", 0.5748, 0.8284, 0.7552], ["O", 0.8061, 0.9711, 0.852], ["O", 0.0055, 0.2616, 0.8506], ["Al", 0.9446, 0.504, 0.8879], ["O", 0.1039, 0.0832, 0.8351], ["O", 0.1783, 0.9061, 0.8033], ["Hf", 0.3295, 0.506, 0.6844], ["O", 0.8969, 0.1077, 0.7152], ["O", 0.8523, 0.4956, 0.755], ["Al", 0.7967, 0.3241, 0.7438], ["O", 0.9201, 0.9544, 0.7529], ["O", 0.1681, 0.8542, 0.6553], ["O", 0.7974, 0.5207, 0.8972], ["N", 0.1862, 0.9927, 0.9104], ["N", 0.6992, 0.6611, 0.7475], ["Al", 0.9902, 0.8566, 0.6725], ["Hf", 0.4097, 0.7675, 0.7257], ["Hf", 0.6572, 0.166, 0.9338], ["O", 0.3977, 0.1991, 0.9263], ["Al", 0.4828, 0.1789, 0.7405], ["O", 0.6161, 0.7852, 0.8124], ["N", 0.6591, 0.3203, 0.656], ["Hf", 0.9932, 0.3303, 0.9391], ["Hf", 0.4862, 0.6542, 0.8432], ["O", 0.5356, 0.3151, 0.8733], ["O", 0.9995, 0.0038, 0.6523], ["Hf", 0.9834, 0.1533, 0.6751], ["O", 0.3732, 0.7818, 0.9162], ["O", 0.8737, 0.8609, 0.904], ["O", 0.4744, 0.1583, 0.7004], ["Al", 0.6306, 0.494, 0.8838], ["Hf", 0.074, 0.5828, 0.7501], ["O", 0.258, 0.5167, 0.8487], ["N", 0.4935, 0.9926, 0.654], ["O", 0.1061, 0.4796, 0.9024], ["O", 0.0795, 0.5791, 0.7962], ["N", 0.3372, 0.6682, 0.6556], ["O", 0.3225, 0.857, 0.6991], ["O", 0.1685, 0.1793, 0.7487], ["O", 0.5007, 0.4866, 0.6515], ["N", 0.6939, 0.0057, 0.9083], ["Al", 0.2472, 0.0709, 0.8245], ["O", 0.6636, 0.8219, 0.9608], ["O", 0.2713, 0.2709, 0.8912], ["O", 0.842, 0.3097, 0.9042], ["O", 0.0167, 0.1939, 0.9081], ["Hf", 0.6654, 0.6642, 0.6717], ["N", 0.5232, 0.6712, 0.7015], ["O", 0.9594, 0.7978, 0.8589], ["Al", 0.3403, 0.1454, 0.8881], ["O", 0.2464, 0.0872, 0.9679], ["Hf", 0.6544, 0.9851, 0.8199], ["Hf", 0.8302, 0.4917, 0.6791], ["Hf", 0.0144, 0.7194, 0.8242], ["O", 0.0022, 0.5212, 0.6533], ["O", 0.2813, 0.7566, 0.7595], ["Al", 0.3142, 0.9061, 0.7803], ["O", 0.3523, 0.16, 0.6546], ["Hf", 0.1119, 0.9668, 0.7428], ["N", 0.4951, 0.8469, 0.8562], ["O", 0.6401, 0.8118, 0.6491], ["N", 0.3579, 0.0546, 0.8533], ["N", 0.8287, 0.1559, 0.6551], ["O", 0.6354, 0.1843, 0.7526], ["N", 0.6902, 0.149, 0.8467], ["O", 0.324, 0.0251, 0.7528], ["O", 0.4407, 0.5127, 0.8076], ["O", 0.0496, 0.69, 0.9033], ["O", 0.1562, 0.3298, 0.6584], ["Al", 0.4905, 0.315, 0.6751], ["O", 0.514, 0.0785, 0.8981], ["Al", 0.5053, 0.3574, 0.9434], ["Hf", 0.8054, 0.9529, 0.9361], ["O", 0.6004, 0.9353, 0.7011], ["Al", 0.0272, 0.8402, 0.8966], ["Al", 0.5114, 0.9058, 0.8948], ["O", 0.4527, 0.945, 0.8052], ["Al", 0.011, 0.1563, 0.8214], ["N", 0.8554, 0.6789, 0.6554], ["Al", 0.3674, 0.8952, 0.8415], ["Al", 0.5311, 0.4889, 0.7267], ["Al", 0.5097, 0.8383, 0.6664], ["Al", 0.8038, 0.8162, 0.8668], ["O", 0.4844, 0.0405, 0.9589], ["O", 0.4082, 0.5182, 0.7514], ["O", 0.2106, 0.7413, 0.8398], ["O", 0.3535, 0.2065, 0.8016], ["Hf", 0.7423, 0.8748, 0.7259], ["O", 0.4121, 0.396, 0.9674], ["O", 0.4842, 0.3354, 0.7499], ["Hf", 0.6668, 0.1512, 0.6789], ["N", 0.8168, 0.1588, 0.9574], ["O", 0.3919, 0.3716, 0.6992], ["Hf", 0.1614, 0.3557, 0.8782], ["Hf", 0.1816, 0.6794, 0.9308], ["Al", 0.3141, 0.0098, 0.9429], ["Al", 0.7597, 0.531, 0.9353], ["O", 0.9693, 0.348, 0.7506], ["O", 0.8326, 0.8328, 0.6939], ["Al", 0.5506, 0.1713, 0.8617], ["O", 0.5929, 0.5039, 0.9213], ["N", 0.0568, 0.5171, 0.959], ["Hf", 0.8203, 0.1385, 0.8758], ["O", 0.9793, 0.5283, 0.8503], ["O", 0.1239, 0.2804, 0.794], ["O", 0.1421, 0.3027, 0.9589], ["O", 0.8586, 0.0923, 0.7974], ["O", 0.8523, 0.6686, 0.9582], ["Al", 0.1372, 0.5617, 0.8317], ["Hf", 0.3256, 0.3343, 0.7788], ["Al", 0.3466, 0.0064, 0.6743], ["O", 0.2146, 0.8332, 0.9594], ["O", 0.6554, 0.4953, 0.6976], ["O", 0.0022, 0.6106, 0.7064], ["Al", 0.8452, 0.648, 0.7631]]}, "definitions": "The barrier for holes is the channel's valence edge less the insulator's, and that for electrons is the insulator's conduction edge less the channel's. By our own rule, the glass's valence edge passes over one filled level for every 20 anions, which in oxides usually puts it 0.2 to 0.7 eV under the highest, and with nitrogen can put it further. Its conduction edge passes over up to as many empty levels that are spread over fewer than ten atoms.", "run_times": ["r²SCAN and HSE06 on the channel's crystal (4 atoms): 11 s on 16 vCPUs (Intel Xeon).", "melt, quench and vibrations of the glass with PET-MAD, 6 runs (114 atoms): 3,104 to 4,281 s each on 4 vCPUs (AMD EPYC).", "r²SCAN relaxation of the glass in the DFT code, 6 runs (114 atoms): 205 to 747 s each on 16 vCPUs (Intel Xeon).", "levels of the glass in the DFT code, once with HSE06 and twice with dielectric-dependent PBE0, 6 runs (114 atoms): 409 to 640 s each on 16 vCPUs (AMD EPYC).", "melt and quench of the insulator on the channel with PET-MAD, 10 runs (295 atoms): 1,463 to 2,541 s each on 16 vCPUs (AMD EPYC).", "r²SCAN relaxation of the stack in the DFT code, 10 runs (385 atoms): 346 to 1,913 s each on 16 vCPUs (AMD EPYC, Intel Xeon)."]}